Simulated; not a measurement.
{"series": "Ions by the loss of EtCp from M(EtCp)Me, in the gas", "what_changes": "the central atom, M", "about": "These values are gathered from the members' own records, and the series may have further members that aren't given here. A pair of members is compared in the methods that have both. The methods disagree on it if two put it in opposite orders, each by more than any stated margin, and it's otherwise too close to tell if one is within that margin. Signs are counted likewise. A percentage is null where the mean size is within the margin. Agreement between methods doesn't show that they're right.", "quantities": [{"quantity": "the threshold at 0 K of dissociative attachment, with the electron on what is lost, in eV", "methods_and_checks": ["A threshold is the least energy that an electron has to bring for the parts at rest, with no barrier or resonance calculated, and a negative one means that the step gives out energy. Single points in PySCF, in a triple-zeta basis with diffuse functions (quadruple zeta for CCSD(T)), on ωB97X-D3(BJ) structures, with a shared spin–orbit shift and, unless the value is vertical, zero-point energy. A member may never have been made. Each ion has the lowest form that any start reached. Other isomers weren't searched for, and may lie lower. Thresholds of attachment aren't checked against measurements."], "members": [{"member": "e⁻ + Ru(EtCp)Me → RuMe + EtCp⁻", "ωB97M-V": 2.23, "PBE0-D3(BJ)": 2.14, "r²SCAN-D4": 2.23, "B2GP-PLYP-D3(BJ)": 2.51}, {"member": "e⁻ + Al(EtCp)Me → AlMe + EtCp⁻", "ωB97M-V": 0.19, "PBE0-D3(BJ)": 0.47, "r²SCAN-D4": 0.58, "B2GP-PLYP-D3(BJ)": 0.25, "CCSD(T)": 0.2}, {"member": "e⁻ + Ga(EtCp)Me → GaMe + EtCp⁻", "ωB97M-V": -0.54, "PBE0-D3(BJ)": -0.37, "r²SCAN-D4": -0.29, "B2GP-PLYP-D3(BJ)": -0.43}, {"member": "e⁻ + In(EtCp)Me → InMe + EtCp⁻", "ωB97M-V": -0.58, "PBE0-D3(BJ)": -0.48, "r²SCAN-D4": -0.38, "B2GP-PLYP-D3(BJ)": -0.51}], "agreement": {"margin": 0.05, "all methods": {"on_each_member's_sign": {"agree": 4, "disagree": 0}, "on_each_pair's_order": {"agree": 5, "disagree": 0, "too_close_to_tell": 1}}, "PBE0-D3(BJ) against ωB97M-V": {"on_each_member's_sign": {"agree": 4, "disagree": 0}, "on_each_pair's_order": {"agree": 5, "disagree": 0, "too_close_to_tell": 1}, "mean_difference": 0.115, "mean_absolute_difference_as_percent_of_the_mean_size": 18.1, "mean_absolute_difference_in_changes_between_members_as_percent_of_their_mean_size": 12.9}, "r²SCAN-D4 against ωB97M-V": {"on_each_member's_sign": {"agree": 4, "disagree": 0}, "on_each_pair's_order": {"agree": 5, "disagree": 0, "too_close_to_tell": 1}, "mean_difference": 0.21, "mean_absolute_difference_as_percent_of_the_mean_size": 23.7, "mean_absolute_difference_in_changes_between_members_as_percent_of_their_mean_size": 13.3}, "B2GP-PLYP-D3(BJ) against ωB97M-V": {"on_each_member's_sign": {"agree": 4, "disagree": 0}, "on_each_pair's_order": {"agree": 5, "disagree": 0, "too_close_to_tell": 1}, "mean_difference": 0.13, "mean_absolute_difference_as_percent_of_the_mean_size": 14.7, "mean_absolute_difference_in_changes_between_members_as_percent_of_their_mean_size": 7.6}}}, {"quantity": "the threshold at 0 K of dissociative ionisation, in eV", "methods_and_checks": ["A threshold is the least energy that an electron has to bring for the parts at rest, with no barrier or resonance calculated, and a negative one means that the step gives out energy. Single points in PySCF, in a triple-zeta basis with diffuse functions (quadruple zeta for CCSD(T)), on ωB97X-D3(BJ) structures, with a shared spin–orbit shift and, unless the value is vertical, zero-point energy. A member may never have been made. Each ion has the lowest form that any start reached. Other isomers weren't searched for, and may lie lower. The check that follows covers only the members that are marked as within it. On 16 measured thresholds of dissociative ionisation (of halomethanes, three hydrides and three carbonyls), ωB97M-V is off by a mean of 0.25 eV (2.1%), which passes the limit of 3% that was set beforehand, as do its trends."], "members": [{"member": "e⁻ + Ru(EtCp)Me → RuMe⁺ + EtCp + 2 e⁻", "note": "The triplet of RuMe⁺ lies too close to its quintet to be sure of its spin.", "ωB97M-V": 11.4, "PBE0-D3(BJ)": 11.21, "r²SCAN-D4": 11.26, "B2GP-PLYP-D3(BJ)": 11.69}, {"member": "e⁻ + Al(EtCp)Me → AlMe⁺ + EtCp + 2 e⁻", "ωB97M-V": 9.59, "PBE0-D3(BJ)": 9.73, "r²SCAN-D4": 9.71, "B2GP-PLYP-D3(BJ)": 9.65, "CCSD(T)": 9.78}, {"member": "e⁻ + Ga(EtCp)Me → GaMe⁺ + EtCp + 2 e⁻", "ωB97M-V": 8.94, "PBE0-D3(BJ)": 8.96, "r²SCAN-D4": 9.01, "B2GP-PLYP-D3(BJ)": 9.07}, {"member": "e⁻ + In(EtCp)Me → InMe⁺ + EtCp + 2 e⁻", "ωB97M-V": 8.49, "PBE0-D3(BJ)": 8.43, "r²SCAN-D4": 8.45, "B2GP-PLYP-D3(BJ)": 8.54}], "agreement": {"margin": 0.05, "all methods": {"on_each_member's_sign": {"agree": 4, "disagree": 0}, "on_each_pair's_order": {"agree": 6, "disagree": 0}}, "PBE0-D3(BJ) against ωB97M-V": {"on_each_member's_sign": {"agree": 4, "disagree": 0}, "on_each_pair's_order": {"agree": 6, "disagree": 0}, "mean_difference": -0.0225, "mean_absolute_difference_as_percent_of_the_mean_size": 1.1, "mean_absolute_difference_in_changes_between_members_as_percent_of_their_mean_size": 11.4}, "r²SCAN-D4 against ωB97M-V": {"on_each_member's_sign": {"agree": 4, "disagree": 0}, "on_each_pair's_order": {"agree": 6, "disagree": 0}, "mean_difference": 0.0025, "mean_absolute_difference_as_percent_of_the_mean_size": 1.0, "mean_absolute_difference_in_changes_between_members_as_percent_of_their_mean_size": 9.5}, "B2GP-PLYP-D3(BJ) against ωB97M-V": {"on_each_member's_sign": {"agree": 4, "disagree": 0}, "on_each_pair's_order": {"agree": 6, "disagree": 0}, "mean_difference": 0.132, "mean_absolute_difference_as_percent_of_the_mean_size": 1.4, "mean_absolute_difference_in_changes_between_members_as_percent_of_their_mean_size": 8.4}}}, {"quantity": "the threshold at 0 K of dissociative attachment, with the electron on what remains, in eV", "methods_and_checks": ["A threshold is the least energy that an electron has to bring for the parts at rest, with no barrier or resonance calculated, and a negative one means that the step gives out energy. Single points in PySCF, in a triple-zeta basis with diffuse functions (quadruple zeta for CCSD(T)), on ωB97X-D3(BJ) structures, with a shared spin–orbit shift and, unless the value is vertical, zero-point energy. A member may never have been made. Each ion has the lowest form that any start reached. Other isomers weren't searched for, and may lie lower. Thresholds of attachment aren't checked against measurements."], "members": [{"member": "e⁻ + Ru(EtCp)Me → RuMe⁻ + EtCp", "note": "In ωB97M-V, RuMe⁻ is a mixture of spins (⟨S²⟩ is 2.24, against 2.00 for a pure triplet), and no energy is corrected for that.", "ωB97M-V": 3.2, "PBE0-D3(BJ)": 3.1, "r²SCAN-D4": 3.02, "B2GP-PLYP-D3(BJ)": 3.66}, {"member": "e⁻ + In(EtCp)Me → InMe⁻ + EtCp", "ωB97M-V": 0.98, "PBE0-D3(BJ)": 0.92, "r²SCAN-D4": 0.9, "B2GP-PLYP-D3(BJ)": 1.12}], "agreement": {"margin": 0.05, "all methods": {"on_each_member's_sign": {"agree": 2, "disagree": 0}, "on_each_pair's_order": {"agree": 1, "disagree": 0}}, "PBE0-D3(BJ) against ωB97M-V": {"on_each_member's_sign": {"agree": 2, "disagree": 0}, "on_each_pair's_order": {"agree": 1, "disagree": 0}, "mean_difference": -0.08, "mean_absolute_difference_as_percent_of_the_mean_size": 3.8, "mean_absolute_difference_in_changes_between_members_as_percent_of_their_mean_size": 1.8}, "r²SCAN-D4 against ωB97M-V": {"on_each_member's_sign": {"agree": 2, "disagree": 0}, "on_each_pair's_order": {"agree": 1, "disagree": 0}, "mean_difference": -0.13, "mean_absolute_difference_as_percent_of_the_mean_size": 6.2, "mean_absolute_difference_in_changes_between_members_as_percent_of_their_mean_size": 4.5}, "B2GP-PLYP-D3(BJ) against ωB97M-V": {"on_each_member's_sign": {"agree": 2, "disagree": 0}, "on_each_pair's_order": {"agree": 1, "disagree": 0}, "mean_difference": 0.3, "mean_absolute_difference_as_percent_of_the_mean_size": 14.4, "mean_absolute_difference_in_changes_between_members_as_percent_of_their_mean_size": 14.4}}}]}